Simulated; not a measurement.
{"formula": "ScPtGe", "space_group": "P6_3mc", "property": "relaxed structure and formation energy", "method": {"name": "r²SCAN", "program": "dft", "known_error": "On alloys and other crystals with few anions or none in our tests, it missed measured formation enthalpies by 0.05 eV per atom and volumes by 1.5% on average. Its competing phases and elements may have used any of our builds. Put on one zero, their energies agreed within 0.13 meV per atom in nine of ten, but about one magnetic run in fifty ended in another state."}, "notes": ["A learned potential took the relaxation's first steps, and DFT finished it. No distortion of lower symmetry was looked for, except any that an order of spins or orbitals brings, so the crystal may be unstable against one.", "The values with spin–orbit coupling rest on a further run, with no atom moved. All the others leave it out.", "The hull is built from a list of measured and predicted phases of these elements, in the same method. Most of those were relaxed by a learned potential and then loosely by DFT, which in a few left the potential's cell as it was.", "In our tests the cohesive energies of 22 transition metals missed by 0.4 eV per atom on average, and a compound carries its elements' errors in proportion.", "The states at the Fermi level are averaged over about 0.1 eV.", "The formation energy is relative to hcp Sc (ferromagnetic in r²SCAN, unlike the real metal; the moments lower that metal by about 40 meV per Sc atom), fcc Pt and diamond Ge."], "structure": {"cell": {"a": 4.266, "c": 6.655}, "sites": [["Sc", "2a", 0, 0, 0], ["Pt", "2b", "1/3", "2/3", 0.1992], ["Ge", "2b", "1/3", "2/3", 0.7874]], "relaxed_in": "r²SCAN", "before_relaxation": {"source": "a calculated one from the Open Quantum Materials Database", "space_group": "P6_3mc", "cell": {"a": 4.301, "c": 6.64}, "sites": [["Sc", "2a", 0, 0, 0], ["Pt", "2b", "1/3", "2/3", 0.2013], ["Ge", "2b", "1/3", "2/3", 0.7869]]}}, "values": {"formation_energy_eV_per_atom": -1.112, "energy_above_hull_meV_per_atom": 38, "cohesive_energy_eV_per_atom": 5.64, "band_gap_eV": 0.0, "states_at_fermi_level_per_eV_per_atom": 0.52, "unenhanced_sommerfeld_coefficient_mJ_per_K2_per_mol_of_atoms": 1.22, "density_g_per_cm3": 9.9, "volume_Å3_per_atom": 17.48, "magnetic_order": "none", "formation_energy_with_spin_orbit_eV_per_atom": -1.102, "band_gap_with_spin_orbit_eV": 0.0, "states_at_fermi_level_with_spin_orbit_per_eV_per_atom": 0.52, "dimensions_of_bonding": 3, "is_polar": true, "nearest_neighbours_Å": {"Pt–Ge": 2.53, "Sc–Pt": 2.8}, "neighbours": {"Sc": "6 Pt (3 at 2.80 and 3 at 3.17 Å), 6 Ge (3 at 2.84 and 3 at 3.12 Å) and 2 Sc at 3.33 Å", "Pt": "4 Ge (3 at 2.53 and 1 at 2.74 Å) and 6 Sc (3 at 2.80 and 3 at 3.17 Å)", "Ge": "4 Pt (3 at 2.53 and 1 at 2.74 Å) and 6 Sc (3 at 2.84 and 3 at 3.12 Å)"}, "lowest_mixture_of_other_formulas": [{"formula": "Sc2Pt3Ge2", "space_group": "Pbam", "share_of_atoms": 0.583, "formation_energy_eV_per_atom": -1.091, "structure_is_by_analogy": true}, {"formula": "Sc2PtGe2", "space_group": "P4/mbm", "share_of_atoms": 0.417, "formation_energy_eV_per_atom": -1.015, "structure_is_from": "OQMD"}], "energy_above_that_mixture_meV_per_atom": -52}, "notes_on_the_results": {"notes": ["The crystal lies 38 meV per atom above another structure of this formula, one from the Materials Project in space group Pnma. That structure has a formation energy of −1.149 eV per atom and 17.4 Å³ per atom, and is listed with 12 atoms in its primitive cell. On its own mesh of k-points, that structure's gap is zero in r²SCAN. The Materials Project or the COD lists a sample in that space group.", "No lower state came from starting with parallel or opposed spins."]}, "run_times": {"relaxation_and_ground_state": ["The learned potential PET-MAD, first guess at the structure, which DFT may not use (6 atoms): 11 s on 4 vCPUs (Intel Xeon).", "r²SCAN single point, 11 runs: from 8 s (6 atoms, 384 k-points, light settings) to 65 s (12 atoms, 192 k-points, spin-polarised, light settings) on 4 vCPUs (Intel Xeon), summing to 4.7 min.", "r²SCAN single point (12 atoms, 256 k-points, spin-polarised, light settings): 27 s on 16 vCPUs (Intel Xeon).", "r²SCAN relaxation (6 atoms, 486 k-points, 5 steps): 24 s on 4 vCPUs (Intel Xeon).", "r²SCAN relaxation (6 atoms, 1,152 k-points, 4 steps): 10 s on 16 vCPUs (Intel Xeon).", "r²SCAN single point with band energies (6 atoms, 486 k-points, bands at 188 k-points): 29 s on 4 vCPUs (Intel Xeon).", "r²SCAN single point with density of states (6 atoms, 245 k-points, 1,960-point k-mesh for the density of states): 39 s on 4 vCPUs (Intel Xeon).", "r²SCAN+SOC single point with density of states (6 atoms, 245 k-points, 1,960-point k-mesh for the density of states): 25 s on 16 vCPUs (Intel Xeon).", "Together these used 42 vCPU-minutes."]}}